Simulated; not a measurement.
{"formula": "K2RuBr6", "space_group": "C2/m", "property": "refractive index and optical absorption", "method": {"name": "r²SCAN+rVV10 by independent particles, moved to HSE06's gap, without excitons, local fields, phonons or spin–orbit coupling", "program": "dft", "known_error": "We have no test on magnets, and in our tests on 54 other crystals with direct gaps over 1.2 eV, it missed the refractive index measured below the gap by 3% on average."}, "notes": ["The onsets share the error of HSE06's gap. In our one test on a magnet of a 4d or 5d metal HSE06's gap was about 2 eV wider than the measured one, and in 44 magnetic insulators of 3d metals it missed by 0.7 eV on average.", "The remaining notes are on the crystal's structure and ground state.", "Without a U, the gap in r²SCAN+rVV10 of a compound with moments on an open d shell can be several times too narrow.", "r²SCAN+rVV10 can choose the wrong magnetic order, or give one to a crystal that really has none."], "caution": "Some of these results are doubtful; see the notes after them.", "values": {"refractive_index_at_long_wavelengths": 2.17, "electronic_permittivity": 4.72, "refractive_index_at_589_nm": 2.47, "refractive_index_at_589_nm_by_polarisation": {"along b": 2.33, "at 50° from c": 2.38, "at 37° from a": 2.68}, "birefringence_at_long_wavelengths": 0.132, "birefringence_at_589_nm": 0.344, "abbe_number": null, "onset_of_direct_absorption_at_1_per_μm_eV": 2.44, "onset_above_band_gap_eV": 0.76, "onset_of_direct_absorption_at_10_per_μm_eV": 2.57, "direct_absorption_at_589_nm_per_μm": 0.48, "efficiency_of_an_ideal_solar_cell_0.5_μm_thick_by_direct_absorption_percent": 15.0}, "structure": {"cell": {"a": 12.244, "b": 7.354, "c": 12.055, "beta": 102.76}, "sites": [["K", "4i", 0.1166, 0, 0.3687], ["K", "4i", 0.3812, 0, 0.1291], ["Ru", "4i", 0.2511, 0, 0.7488], ["Br", "4i", 0.0997, 0, 0.8539], ["Br", "4i", 0.4031, 0, 0.6455], ["Br", "8j", 0.1479, 0.2605, 0.1195], ["Br", "8j", 0.1495, 0.2393, 0.6181]], "relaxed_in": "r²SCAN+rVV10", "starting_structure": "a calculated one from the Materials Cloud three-dimensional crystals database, as copied in the data set Massive Atomic Diversity"}, "ground_state": {"method": "r²SCAN+rVV10", "program": "dft", "energy_above_hull_meV_per_atom": 0, "magnetic_order": "antiferromagnetic"}, "notes_on_the_results": {"notes": ["Every transition is moved up by 1.30 eV, which makes the least direct gap 1.69 eV, as in HSE06. That is also its band gap, to within 0.02 eV.", "The transition across r²SCAN+rVV10's least direct gap is forbidden or nearly so: its Kane energy 2|p|²/m is under 0.01 eV. The first transition at that point whose mean Kane energy is 1 eV or more lies 2.55 eV higher.", "Direct absorption that is under 1 per μm, but can still matter in a thick piece, begins at the least direct gap of 1.69 eV.", "Some polarisation reaches 1 per μm at 1.85 eV, but from 2.12 to 2.36 eV none does, and only at 2.48 eV do they all. The first polarisation lies along b and the last nearly perpendicular to the bc plane, 90° apart. In between, the strongest absorption falls back to 0.11 per μm, at 2.22 eV.", "Up to 9 eV, the mean ε₂, smoothed, has peaks of 7.6 at 2.7 eV, 4.6 at 4.8 eV and 2.8 at 6.3 eV.", "Light of 589 nm lies above the direct gap, so the index there is the real part of a complex one, which we haven't tested and which can change fast with the wavelength. The mean index rises by 1.0268 from 656 to 486 nm, for an Abbe number of 1.4, which doesn't count, since the crystal absorbs at or near those wavelengths.", "Sunlight (AM1.5G) offers 23.3 mA/cm² above the band gap of 1.67 eV, of which a film 500 nm thick on a mirror, with no reflection at its front, absorbs 12.0. With only the radiative loss of a perfect absorber with that gap, a film's efficiency would be 15.0%. That is as uncertain as the absorption near the edge.", "The shift exceeds the gap that it corrects, so the strength of the absorption near the edge is uncertain. Where that absorption is strong, the index is uncertain too, even at long wavelengths. In a magnet one shift for all transitions is crude, and those within an ion's own shell, which colour many such crystals, are missing.", "A weaker band lies below the main absorption, and the onset at 1 per μm may be either's.", "The remaining notes are on the crystal's structure and ground state.", "The crystal's relaxation began in space group Fm-3m with 9 atoms in the primitive cell, and didn't keep that symmetry.", "The ground state leaves out spin–orbit coupling, which is strong on Ru, and can change or remove the moments, and with them the order and any gap."]}, "run_times": {"this_property": ["HSE06 single point with band energies (36 atoms, 9 k-points, bands at 7 k-points, spin-polarised): 2.6 min on 32 vCPUs (AMD EPYC).", "r²SCAN+rVV10 single point with independent-particle optics, 2 runs (36 atoms, 64 k-points, spin-polarised): 4.5 min (1 k-point for the optics, 66 empty bands) and 71 min (205 empty bands) on 16 vCPUs (AMD EPYC).", "Together these used 21 vCPU-hours."]}}